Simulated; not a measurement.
{"formula": "Y3MnB7", "space_group": "Cmcm", "property": "electric field gradients and quadrupole couplings", "method": {"name": "r²SCAN", "program": "dft", "known_error": "In our tests on 74 crystals, none a known magnet or with a U, 83 quadrupole couplings lay typically 10% from the measured ones, but small ones can be far off, and in four salts with nearly degenerate d orbitals Fe's Mössbauer splittings were mostly 1.6 to 3 times too large."}, "notes": ["The gradients are for atoms at rest. Vzz is the tensor's principal value of largest size. A coupling is the size of eQVzz/h, for the isotope's tabulated quadrupole moment Q (Stone, IAEA, INDC(NDS)-0833, 2021). A site's number counts its element's sites in the structure's order.", "The gradients are those of the magnetic state, whose order, uneven filling of the orbitals or slight distortion can give a site a gradient or an asymmetry that the structure's symmetry forbids. Where it makes a site's atoms differ, the largest is given. An NQR line leaves out the hyperfine field of that order, which would split it.", "The remaining notes are on the crystal's structure and ground state.", "r²SCAN can give a metal moments that are too large, or that the real one lacks, and can choose the wrong order."], "caution": "Some of these results are doubtful; see the notes after them.", "values": {"sites": {"Y1": {"Vzz_1e21_V_per_m2": 7.32, "asymmetry": 0.17}, "Y2": {"Vzz_1e21_V_per_m2": 3.51, "asymmetry": 0.61}, "Mn": {"Vzz_1e21_V_per_m2": 5.42, "asymmetry": 0.09, "isotope": "55Mn", "quadrupole_coupling_size_MHz": 43.2, "highest_NQR_line_MHz": 12.9}, "B1": {"Vzz_1e21_V_per_m2": -0.76, "asymmetry": 0.92, "Vzz_axis": "along c", "isotope": "11B", "quadrupole_coupling_size_MHz": 0.75, "highest_NQR_line_MHz": 0.425}, "B2": {"Vzz_1e21_V_per_m2": -0.31, "asymmetry": 0.94, "Vzz_axis": "at 83° to its shortest bond (to B)", "isotope": "11B", "quadrupole_coupling_size_MHz": 0.309, "highest_NQR_line_MHz": 0.176}, "B3": {"Vzz_1e21_V_per_m2": 0.42, "asymmetry": 0.29, "Vzz_axis": "along a", "isotope": "11B", "quadrupole_coupling_size_MHz": 0.415, "highest_NQR_line_MHz": 0.211}, "B4": {"Vzz_1e21_V_per_m2": -0.62, "asymmetry": 0.54, "Vzz_axis": "at 19° to its shortest bond (to B)", "isotope": "11B", "quadrupole_coupling_size_MHz": 0.611, "highest_NQR_line_MHz": 0.32}}}, "structure": {"cell": {"a": 3.418, "b": 15.795, "c": 9.35}, "sites": [["Y", "4c", 0, 0.2432, 0.25], ["Y", "8f", 0, 0.1054, 0.5604], ["Mn", "4c", 0, 0.0542, 0.25], ["B", "4c", 0, 0.4599, 0.25], ["B", "8f", 0, 0.2725, 0.5336], ["B", "8f", 0, 0.3694, 0.6522], ["B", "8f", 0, 0.4785, 0.5978]], "relaxed_in": "r²SCAN", "starting_structure": "a calculated one from the Materials Project"}, "ground_state": {"method": "r²SCAN", "program": "dft", "energy_above_hull_meV_per_atom": 0, "magnetic_order": "antiferromagnetic"}, "notes_on_the_results": {"notes": ["By Löwdin's projections, B1's p orbital along the axis of Vzz holds 0.89 electrons, and the two across it 0.89 each on average; B3's p orbital along the axis of Vzz holds 0.88 electrons, and the two across it 0.85 each on average; B4's p orbital along the axis of Vzz holds 0.88 electrons, and the two across it 0.85 each on average. These counts move charge from anions to cations, so they compare only between sites with like neighbours, and to about 0.03 electron. So small an imbalance says little about the gradient.", "At Y1, Y2 and Mn, a coarser mesh of k-points may change the gradient by up to a quarter, or by 0.04 × 10²¹ V/m² where it is small.", "Where the asymmetry is near 1, Vzz's sign and axis say little."]}, "run_times": {"this_property": ["r²SCAN single point with electric field gradients, 2 runs (44 atoms, spin-polarised): 2.5 min (192 k-points) and 2.6 min (108 k-points) on 16 vCPUs (AMD EPYC).", "r²SCAN single point (44 atoms, 176 k-points, spin-polarised): 3.7 min on 16 vCPUs (AMD EPYC).", "Together these used 2.4 vCPU-hours."]}}